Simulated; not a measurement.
{"series": "on α-cristobalite SiO₂(101) with 4.9 single silanols per nm²: first M(C₅H₅)₂ binds at O–H and loses Cp as CpH; and in this step H₂O replaces the grafted group's Cp with OH, releasing CpH, helped by one H₂O from the gas, which passes the proton on", "what_changes": "the central atom M", "about": "These values are gathered from the members' own records, and the series may have further members that aren't given here. A pair of members is compared in the methods that have both. The methods disagree on it if two put it in opposite orders, each by more than any stated margin, and it's otherwise too close to tell if one is within that margin. Signs are counted likewise. A percentage is null where the mean size is within the margin. Agreement between methods doesn't show that they're right.", "quantities": [{"quantity": "the barrier from the lowest earlier minimum on the surface to the saddle, in eV", "methods_and_checks": [{"for": ["Co", "Fe", "Mn", "Ni", "Ru"], "about": "Plane-wave PAW DFT on slabs in the DFT code, with no zero-point terms. A learned potential proposed the structures, r²SCAN+rVV10 converged them, and any other method is a single point on those. This sort of step missed our check against measurements. Against 4 measured apparent activation energies, of silanes with silica's OH and of water with Al–CH₃, with zero-point terms added, r²SCAN+rVV10 was off by 0.27 eV on average (31% of their mean size), and too low in 2. On the same structures the error was 0.26 eV (30%) in HSE06-D3(BJ), 0.28 eV (33%) in rev-vdW-DF2, 0.48 eV (56%) in RPBE. Of 5 differences over 0.3 eV between those cases, r²SCAN+rVV10 had the right sign in 3, and was off by 0.45 eV (55%) on average. One reference was measured in supercritical CO₂, and one is our slope through two measured rates. No barrier of a metal precursor, or on a nitride, was checked. As a rough test of energies, one molecule's ligand exchanges in r²SCAN+rVV10 released this share of a whole cycle's measured heat, which includes the film's condensation: 72% for Al₂O₃. RPBE has no dispersion term, so can put a state that dispersion binds, as it does a large adsorbed molecule, far too high. The methods' agreement is therefore also counted without it."}, {"for": ["Mg"], "about": "Plane-wave PAW DFT on slabs in the DFT code, with no zero-point terms. A learned potential proposed the structures, r²SCAN+rVV10 converged them, and any other method is a single point on those. This sort of step missed our check against measurements. Against 4 measured apparent activation energies, of silanes with silica's OH and of water with Al–CH₃, with zero-point terms added, r²SCAN+rVV10 was off by 0.27 eV on average (31% of their mean size), and too low in 2. On the same structures the error was 0.26 eV (30%) in HSE06-D3(BJ), 0.28 eV (33%) in rev-vdW-DF2, 0.48 eV (56%) in RPBE. Of 5 differences over 0.3 eV between those cases, r²SCAN+rVV10 had the right sign in 3, and was off by 0.45 eV (55%) on average. One reference was measured in supercritical CO₂, and one is our slope through two measured rates. No barrier of a metal precursor, or on a nitride, was checked. As a rough test of energies, one molecule's ligand exchanges in r²SCAN+rVV10 released this share of a whole cycle's measured heat, which includes the film's condensation: 72% for Al₂O₃. RPBE has no dispersion term, so can put a state that dispersion binds, as it does a large adsorbed molecule, far too high. The methods' agreement is therefore also counted without it. A value “on a cluster” is a hybrid's on the slab, corrected to the named method on a cluster that is cut from it, and so isn't independent of that hybrid's."}], "members": [{"member": "Co", "note": "Its own record lists a doubt. Its path was built on a form of the surface that lies above the prepared one, by 0.20 eV in r²SCAN+rVV10.", "r²SCAN+rVV10": 1.28, "HSE06-D3(BJ)": 1.98, "rev-vdW-DF2": 0.76, "RPBE": 1.2, "ωB97M-V": 2.03}, {"member": "Fe", "r²SCAN+rVV10": 1.2, "HSE06-D3(BJ)": 1.27, "rev-vdW-DF2": 1.0, "RPBE": 0.91, "ωB97M-V": 1.55}, {"member": "Mg", "note": "Its own record lists a doubt.", "r²SCAN+rVV10": 1.16, "CCSD(T) on a cluster": 1.42, "HSE06-D3(BJ)": 1.24, "rev-vdW-DF2": 1.02, "RPBE": 1.03, "ωB97M-V": 1.41}, {"member": "Mn", "note": "Its own record lists a doubt.", "r²SCAN+rVV10": 1.28, "HSE06-D3(BJ)": 1.37, "rev-vdW-DF2": 1.13, "RPBE": 0.9, "ωB97M-V": 1.6}, {"member": "Ni", "note": "Its own record lists a doubt.", "r²SCAN+rVV10": 1.79, "HSE06-D3(BJ)": 2.27, "rev-vdW-DF2": 1.3, "RPBE": 1.4, "ωB97M-V": 2.38}, {"member": "Ru", "note": "No path was found."}], "agreement": {"margin": 0.03, "all methods but RPBE and CCSD(T) on a cluster": {"on_each_member's_sign": {"agree": 5, "disagree": 0}, "on_each_pair's_order": {"agree": 6, "disagree": 3, "too_close_to_tell": 1}}, "all methods": {"on_each_member's_sign": {"agree": 5, "disagree": 0}, "on_each_pair's_order": {"agree": 4, "disagree": 5, "too_close_to_tell": 1}}, "HSE06-D3(BJ) against r²SCAN+rVV10": {"on_each_member's_sign": {"agree": 5, "disagree": 0}, "on_each_pair's_order": {"agree": 8, "disagree": 0, "too_close_to_tell": 2}, "mean_difference": 0.284, "mean_absolute_difference_as_percent_of_the_mean_size": 21.2, "mean_absolute_difference_in_changes_between_members_as_percent_of_their_mean_size": 123.9}, "rev-vdW-DF2 against r²SCAN+rVV10": {"on_each_member's_sign": {"agree": 5, "disagree": 0}, "on_each_pair's_order": {"agree": 6, "disagree": 2, "too_close_to_tell": 2}, "mean_difference": -0.3, "mean_absolute_difference_as_percent_of_the_mean_size": 22.4, "mean_absolute_difference_in_changes_between_members_as_percent_of_their_mean_size": 82.1}, "ωB97M-V against r²SCAN+rVV10": {"on_each_member's_sign": {"agree": 5, "disagree": 0}, "on_each_pair's_order": {"agree": 9, "disagree": 0, "too_close_to_tell": 1}, "mean_difference": 0.452, "mean_absolute_difference_as_percent_of_the_mean_size": 33.7, "mean_absolute_difference_in_changes_between_members_as_percent_of_their_mean_size": 94.8}, "RPBE against r²SCAN+rVV10": {"on_each_member's_sign": {"agree": 5, "disagree": 0}, "on_each_pair's_order": {"agree": 6, "disagree": 2, "too_close_to_tell": 2}, "mean_difference": -0.254, "mean_absolute_difference_as_percent_of_the_mean_size": 18.9, "mean_absolute_difference_in_changes_between_members_as_percent_of_their_mean_size": 64.9}}}, {"quantity": "the largest rise on the whole way from the reactants to the products, any desorption included, in eV", "methods_and_checks": [{"for": ["Co", "Fe", "Mn", "Ni", "Ru"], "about": "Plane-wave PAW DFT on slabs in the DFT code, with no zero-point terms. A learned potential proposed the structures, r²SCAN+rVV10 converged them, and any other method is a single point on those. This sort of step missed our check against measurements. Against 4 measured apparent activation energies, of silanes with silica's OH and of water with Al–CH₃, with zero-point terms added, r²SCAN+rVV10 was off by 0.27 eV on average (31% of their mean size), and too low in 2. On the same structures the error was 0.26 eV (30%) in HSE06-D3(BJ), 0.28 eV (33%) in rev-vdW-DF2, 0.48 eV (56%) in RPBE. Of 5 differences over 0.3 eV between those cases, r²SCAN+rVV10 had the right sign in 3, and was off by 0.45 eV (55%) on average. One reference was measured in supercritical CO₂, and one is our slope through two measured rates. No barrier of a metal precursor, or on a nitride, was checked. As a rough test of energies, one molecule's ligand exchanges in r²SCAN+rVV10 released this share of a whole cycle's measured heat, which includes the film's condensation: 72% for Al₂O₃. RPBE has no dispersion term, so can put a state that dispersion binds, as it does a large adsorbed molecule, far too high. The methods' agreement is therefore also counted without it."}, {"for": ["Mg"], "about": "Plane-wave PAW DFT on slabs in the DFT code, with no zero-point terms. A learned potential proposed the structures, r²SCAN+rVV10 converged them, and any other method is a single point on those. This sort of step missed our check against measurements. Against 4 measured apparent activation energies, of silanes with silica's OH and of water with Al–CH₃, with zero-point terms added, r²SCAN+rVV10 was off by 0.27 eV on average (31% of their mean size), and too low in 2. On the same structures the error was 0.26 eV (30%) in HSE06-D3(BJ), 0.28 eV (33%) in rev-vdW-DF2, 0.48 eV (56%) in RPBE. Of 5 differences over 0.3 eV between those cases, r²SCAN+rVV10 had the right sign in 3, and was off by 0.45 eV (55%) on average. One reference was measured in supercritical CO₂, and one is our slope through two measured rates. No barrier of a metal precursor, or on a nitride, was checked. As a rough test of energies, one molecule's ligand exchanges in r²SCAN+rVV10 released this share of a whole cycle's measured heat, which includes the film's condensation: 72% for Al₂O₃. RPBE has no dispersion term, so can put a state that dispersion binds, as it does a large adsorbed molecule, far too high. The methods' agreement is therefore also counted without it. A value “on a cluster” is a hybrid's on the slab, corrected to the named method on a cluster that is cut from it, and so isn't independent of that hybrid's."}], "members": [{"member": "Co", "note": "Its own record lists a doubt. Its path was built on a form of the surface that lies above the prepared one, by 0.20 eV in r²SCAN+rVV10.", "r²SCAN+rVV10": 2.13, "HSE06-D3(BJ)": 2.06, "rev-vdW-DF2": 2.03, "RPBE": 1.2, "ωB97M-V": 2.03}, {"member": "Fe", "r²SCAN+rVV10": 2.01, "HSE06-D3(BJ)": 1.71, "rev-vdW-DF2": 1.86, "RPBE": 1.17, "ωB97M-V": 1.7}, {"member": "Mg", "note": "Its own record lists a doubt.", "r²SCAN+rVV10": 1.96, "CCSD(T) on a cluster": 1.75, "HSE06-D3(BJ)": 1.87, "rev-vdW-DF2": 1.65, "RPBE": 1.03, "ωB97M-V": 1.82}, {"member": "Mn", "note": "Its own record lists a doubt.", "r²SCAN+rVV10": 1.92, "HSE06-D3(BJ)": 1.87, "rev-vdW-DF2": 1.63, "RPBE": 0.9, "ωB97M-V": 1.88}, {"member": "Ni", "note": "Its own record lists a doubt.", "r²SCAN+rVV10": 2.56, "HSE06-D3(BJ)": 2.38, "rev-vdW-DF2": 2.49, "RPBE": 1.4, "ωB97M-V": 2.38}, {"member": "Ru", "note": "No path was found."}], "agreement": {"margin": 0.03, "all methods but RPBE and CCSD(T) on a cluster": {"on_each_member's_sign": {"agree": 5, "disagree": 0}, "on_each_pair's_order": {"agree": 7, "disagree": 3}}, "all methods": {"on_each_member's_sign": {"agree": 5, "disagree": 0}, "on_each_pair's_order": {"agree": 6, "disagree": 3, "too_close_to_tell": 1}}, "HSE06-D3(BJ) against r²SCAN+rVV10": {"on_each_member's_sign": {"agree": 5, "disagree": 0}, "on_each_pair's_order": {"agree": 7, "disagree": 2, "too_close_to_tell": 1}, "mean_difference": -0.138, "mean_absolute_difference_as_percent_of_the_mean_size": 6.5, "mean_absolute_difference_in_changes_between_members_as_percent_of_their_mean_size": 42.1}, "rev-vdW-DF2 against r²SCAN+rVV10": {"on_each_member's_sign": {"agree": 5, "disagree": 0}, "on_each_pair's_order": {"agree": 9, "disagree": 0, "too_close_to_tell": 1}, "mean_difference": -0.184, "mean_absolute_difference_as_percent_of_the_mean_size": 8.7, "mean_absolute_difference_in_changes_between_members_as_percent_of_their_mean_size": 46.2}, "ωB97M-V against r²SCAN+rVV10": {"on_each_member's_sign": {"agree": 5, "disagree": 0}, "on_each_pair's_order": {"agree": 7, "disagree": 3}, "mean_difference": -0.154, "mean_absolute_difference_as_percent_of_the_mean_size": 7.3, "mean_absolute_difference_in_changes_between_members_as_percent_of_their_mean_size": 42.8}, "RPBE against r²SCAN+rVV10": {"on_each_member's_sign": {"agree": 5, "disagree": 0}, "on_each_pair's_order": {"agree": 9, "disagree": 0, "too_close_to_tell": 1}, "mean_difference": -0.976, "mean_absolute_difference_as_percent_of_the_mean_size": 46.1, "mean_absolute_difference_in_changes_between_members_as_percent_of_their_mean_size": 50.3}}}, {"quantity": "the saddle's energy from the gas, in eV", "methods_and_checks": [{"for": ["Co", "Fe", "Mn", "Ni", "Ru"], "about": "Plane-wave PAW DFT on slabs in the DFT code, with no zero-point terms. A learned potential proposed the structures, r²SCAN+rVV10 converged them, and any other method is a single point on those. This sort of step missed our check against measurements. Against 4 measured apparent activation energies, of silanes with silica's OH and of water with Al–CH₃, with zero-point terms added, r²SCAN+rVV10 was off by 0.27 eV on average (31% of their mean size), and too low in 2. On the same structures the error was 0.26 eV (30%) in HSE06-D3(BJ), 0.28 eV (33%) in rev-vdW-DF2, 0.48 eV (56%) in RPBE. Of 5 differences over 0.3 eV between those cases, r²SCAN+rVV10 had the right sign in 3, and was off by 0.45 eV (55%) on average. One reference was measured in supercritical CO₂, and one is our slope through two measured rates. No barrier of a metal precursor, or on a nitride, was checked. As a rough test of energies, one molecule's ligand exchanges in r²SCAN+rVV10 released this share of a whole cycle's measured heat, which includes the film's condensation: 72% for Al₂O₃. RPBE has no dispersion term, so can put a state that dispersion binds, as it does a large adsorbed molecule, far too high. The methods' agreement is therefore also counted without it."}, {"for": ["Mg"], "about": "Plane-wave PAW DFT on slabs in the DFT code, with no zero-point terms. A learned potential proposed the structures, r²SCAN+rVV10 converged them, and any other method is a single point on those. This sort of step missed our check against measurements. Against 4 measured apparent activation energies, of silanes with silica's OH and of water with Al–CH₃, with zero-point terms added, r²SCAN+rVV10 was off by 0.27 eV on average (31% of their mean size), and too low in 2. On the same structures the error was 0.26 eV (30%) in HSE06-D3(BJ), 0.28 eV (33%) in rev-vdW-DF2, 0.48 eV (56%) in RPBE. Of 5 differences over 0.3 eV between those cases, r²SCAN+rVV10 had the right sign in 3, and was off by 0.45 eV (55%) on average. One reference was measured in supercritical CO₂, and one is our slope through two measured rates. No barrier of a metal precursor, or on a nitride, was checked. As a rough test of energies, one molecule's ligand exchanges in r²SCAN+rVV10 released this share of a whole cycle's measured heat, which includes the film's condensation: 72% for Al₂O₃. RPBE has no dispersion term, so can put a state that dispersion binds, as it does a large adsorbed molecule, far too high. The methods' agreement is therefore also counted without it. A value “on a cluster” is a hybrid's on the slab, corrected to the named method on a cluster that is cut from it, and so isn't independent of that hybrid's."}], "members": [{"member": "Co", "note": "Its own record lists a doubt. Its path was built on a form of the surface that lies above the prepared one, by 0.20 eV in r²SCAN+rVV10.", "r²SCAN+rVV10": -0.3, "HSE06-D3(BJ)": 0.45, "rev-vdW-DF2": -0.73, "RPBE": 0.4, "ωB97M-V": 0.56}, {"member": "Fe", "r²SCAN+rVV10": -0.36, "HSE06-D3(BJ)": -0.22, "rev-vdW-DF2": -0.33, "RPBE": 0.31, "ωB97M-V": 0.04}, {"member": "Mg", "note": "Its own record lists a doubt.", "r²SCAN+rVV10": -0.88, "CCSD(T) on a cluster": -0.44, "HSE06-D3(BJ)": -0.66, "rev-vdW-DF2": -0.83, "RPBE": 0.02, "ωB97M-V": -0.48}, {"member": "Mn", "note": "Its own record lists a doubt.", "r²SCAN+rVV10": -0.5, "HSE06-D3(BJ)": -0.3, "rev-vdW-DF2": -0.43, "RPBE": 0.13, "ωB97M-V": -0.07}, {"member": "Ni", "note": "Its own record lists a doubt.", "r²SCAN+rVV10": 0.02, "HSE06-D3(BJ)": 0.59, "rev-vdW-DF2": -0.18, "RPBE": 0.78, "ωB97M-V": 0.73}, {"member": "Ru", "note": "No path was found."}], "agreement": {"margin": 0.03, "all methods but RPBE and CCSD(T) on a cluster": {"on_each_member's_sign": {"agree": 2, "disagree": 3}, "on_each_pair's_order": {"agree": 8, "disagree": 2}}, "all methods": {"on_each_member's_sign": {"agree": 0, "disagree": 4, "too_close_to_tell": 1}, "on_each_pair's_order": {"agree": 8, "disagree": 2}}, "HSE06-D3(BJ) against r²SCAN+rVV10": {"on_each_member's_sign": {"agree": 3, "disagree": 1, "too_close_to_tell": 1}, "on_each_pair's_order": {"agree": 10, "disagree": 0}, "mean_difference": 0.376, "mean_absolute_difference_as_percent_of_the_mean_size": 91.3, "mean_absolute_difference_in_changes_between_members_as_percent_of_their_mean_size": 79.5}, "rev-vdW-DF2 against r²SCAN+rVV10": {"on_each_member's_sign": {"agree": 4, "disagree": 0, "too_close_to_tell": 1}, "on_each_pair's_order": {"agree": 8, "disagree": 2}, "mean_difference": -0.096, "mean_absolute_difference_as_percent_of_the_mean_size": 37.9, "mean_absolute_difference_in_changes_between_members_as_percent_of_their_mean_size": 62.5}, "ωB97M-V against r²SCAN+rVV10": {"on_each_member's_sign": {"agree": 2, "disagree": 2, "too_close_to_tell": 1}, "on_each_pair's_order": {"agree": 10, "disagree": 0}, "mean_difference": 0.56, "mean_absolute_difference_as_percent_of_the_mean_size": 135.9, "mean_absolute_difference_in_changes_between_members_as_percent_of_their_mean_size": 61.5}, "RPBE against r²SCAN+rVV10": {"on_each_member's_sign": {"agree": 0, "disagree": 3, "too_close_to_tell": 2}, "on_each_pair's_order": {"agree": 10, "disagree": 0}, "mean_difference": 0.732, "mean_absolute_difference_as_percent_of_the_mean_size": 177.7, "mean_absolute_difference_in_changes_between_members_as_percent_of_their_mean_size": 31.5}}}, {"quantity": "the adsorption energy, in eV", "methods_and_checks": [{"for": ["Co", "Fe", "Mn", "Ni", "Ru"], "about": "Plane-wave PAW DFT on slabs in the DFT code, with no zero-point terms. A learned potential proposed the structures, r²SCAN+rVV10 converged them, and any other method is a single point on those. This sort of step missed our check against measurements. Against 4 measured apparent activation energies, of silanes with silica's OH and of water with Al–CH₃, with zero-point terms added, r²SCAN+rVV10 was off by 0.27 eV on average (31% of their mean size), and too low in 2. On the same structures the error was 0.26 eV (30%) in HSE06-D3(BJ), 0.28 eV (33%) in rev-vdW-DF2, 0.48 eV (56%) in RPBE. Of 5 differences over 0.3 eV between those cases, r²SCAN+rVV10 had the right sign in 3, and was off by 0.45 eV (55%) on average. One reference was measured in supercritical CO₂, and one is our slope through two measured rates. No barrier of a metal precursor, or on a nitride, was checked. As a rough test of energies, one molecule's ligand exchanges in r²SCAN+rVV10 released this share of a whole cycle's measured heat, which includes the film's condensation: 72% for Al₂O₃. RPBE has no dispersion term, so can put a state that dispersion binds, as it does a large adsorbed molecule, far too high. The methods' agreement is therefore also counted without it."}, {"for": ["Mg"], "about": "Plane-wave PAW DFT on slabs in the DFT code, with no zero-point terms. A learned potential proposed the structures, r²SCAN+rVV10 converged them, and any other method is a single point on those. This sort of step missed our check against measurements. Against 4 measured apparent activation energies, of silanes with silica's OH and of water with Al–CH₃, with zero-point terms added, r²SCAN+rVV10 was off by 0.27 eV on average (31% of their mean size), and too low in 2. On the same structures the error was 0.26 eV (30%) in HSE06-D3(BJ), 0.28 eV (33%) in rev-vdW-DF2, 0.48 eV (56%) in RPBE. Of 5 differences over 0.3 eV between those cases, r²SCAN+rVV10 had the right sign in 3, and was off by 0.45 eV (55%) on average. One reference was measured in supercritical CO₂, and one is our slope through two measured rates. No barrier of a metal precursor, or on a nitride, was checked. As a rough test of energies, one molecule's ligand exchanges in r²SCAN+rVV10 released this share of a whole cycle's measured heat, which includes the film's condensation: 72% for Al₂O₃. RPBE has no dispersion term, so can put a state that dispersion binds, as it does a large adsorbed molecule, far too high. The methods' agreement is therefore also counted without it. A value “on a cluster” is a hybrid's on the slab, corrected to the named method on a cluster that is cut from it, and so isn't independent of that hybrid's."}], "members": [{"member": "Co", "note": "Its own record lists a doubt. Its path was built on a form of the surface that lies above the prepared one, by 0.20 eV in r²SCAN+rVV10.", "r²SCAN+rVV10": -1.58, "HSE06-D3(BJ)": -1.54, "rev-vdW-DF2": -1.49, "RPBE": -0.8, "ωB97M-V": -1.47}, {"member": "Fe", "r²SCAN+rVV10": -1.56, "HSE06-D3(BJ)": -1.48, "rev-vdW-DF2": -1.34, "RPBE": -0.6, "ωB97M-V": -1.51}, {"member": "Mg", "note": "Its own record lists a doubt.", "r²SCAN+rVV10": -2.05, "CCSD(T) on a cluster": -1.86, "HSE06-D3(BJ)": -1.9, "rev-vdW-DF2": -1.85, "RPBE": -1.01, "ωB97M-V": -1.88}, {"member": "Mn", "note": "Its own record lists a doubt.", "r²SCAN+rVV10": -1.78, "HSE06-D3(BJ)": -1.67, "rev-vdW-DF2": -1.56, "RPBE": -0.77, "ωB97M-V": -1.67}, {"member": "Ni", "note": "Its own record lists a doubt.", "r²SCAN+rVV10": -1.77, "HSE06-D3(BJ)": -1.68, "rev-vdW-DF2": -1.48, "RPBE": -0.62, "ωB97M-V": -1.65}, {"member": "Ru", "r²SCAN+rVV10": -1.75, "HSE06-D3(BJ)": -1.57, "rev-vdW-DF2": -1.55, "RPBE": -0.67, "ωB97M-V": -1.61}], "agreement": {"margin": 0.03, "all methods but RPBE and CCSD(T) on a cluster": {"on_each_member's_sign": {"agree": 6, "disagree": 0}, "on_each_pair's_order": {"agree": 9, "disagree": 2, "too_close_to_tell": 4}}, "all methods": {"on_each_member's_sign": {"agree": 6, "disagree": 0}, "on_each_pair's_order": {"agree": 7, "disagree": 4, "too_close_to_tell": 4}}, "HSE06-D3(BJ) against r²SCAN+rVV10": {"on_each_member's_sign": {"agree": 6, "disagree": 0}, "on_each_pair's_order": {"agree": 10, "disagree": 0, "too_close_to_tell": 5}, "mean_difference": 0.108, "mean_absolute_difference_as_percent_of_the_mean_size": 6.2, "mean_absolute_difference_in_changes_between_members_as_percent_of_their_mean_size": 30.3}, "rev-vdW-DF2 against r²SCAN+rVV10": {"on_each_member's_sign": {"agree": 6, "disagree": 0}, "on_each_pair's_order": {"agree": 10, "disagree": 0, "too_close_to_tell": 5}, "mean_difference": 0.203, "mean_absolute_difference_as_percent_of_the_mean_size": 11.6, "mean_absolute_difference_in_changes_between_members_as_percent_of_their_mean_size": 35.2}, "ωB97M-V against r²SCAN+rVV10": {"on_each_member's_sign": {"agree": 6, "disagree": 0}, "on_each_pair's_order": {"agree": 11, "disagree": 0, "too_close_to_tell": 4}, "mean_difference": 0.117, "mean_absolute_difference_as_percent_of_the_mean_size": 6.7, "mean_absolute_difference_in_changes_between_members_as_percent_of_their_mean_size": 22.8}, "RPBE against r²SCAN+rVV10": {"on_each_member's_sign": {"agree": 6, "disagree": 0}, "on_each_pair's_order": {"agree": 7, "disagree": 2, "too_close_to_tell": 6}, "mean_difference": 1.0, "mean_absolute_difference_as_percent_of_the_mean_size": 57.4, "mean_absolute_difference_in_changes_between_members_as_percent_of_their_mean_size": 73.0}}}, {"quantity": "the reaction energy, in eV", "methods_and_checks": [{"for": ["Co", "Fe", "Mn", "Ni", "Ru"], "about": "Plane-wave PAW DFT on slabs in the DFT code, with no zero-point terms. A learned potential proposed the structures, r²SCAN+rVV10 converged them, and any other method is a single point on those. This sort of step missed our check against measurements. Against 4 measured apparent activation energies, of silanes with silica's OH and of water with Al–CH₃, with zero-point terms added, r²SCAN+rVV10 was off by 0.27 eV on average (31% of their mean size), and too low in 2. On the same structures the error was 0.26 eV (30%) in HSE06-D3(BJ), 0.28 eV (33%) in rev-vdW-DF2, 0.48 eV (56%) in RPBE. Of 5 differences over 0.3 eV between those cases, r²SCAN+rVV10 had the right sign in 3, and was off by 0.45 eV (55%) on average. One reference was measured in supercritical CO₂, and one is our slope through two measured rates. No barrier of a metal precursor, or on a nitride, was checked. As a rough test of energies, one molecule's ligand exchanges in r²SCAN+rVV10 released this share of a whole cycle's measured heat, which includes the film's condensation: 72% for Al₂O₃. RPBE has no dispersion term, so can put a state that dispersion binds, as it does a large adsorbed molecule, far too high. The methods' agreement is therefore also counted without it."}, {"for": ["Mg"], "about": "Plane-wave PAW DFT on slabs in the DFT code, with no zero-point terms. A learned potential proposed the structures, r²SCAN+rVV10 converged them, and any other method is a single point on those. This sort of step missed our check against measurements. Against 4 measured apparent activation energies, of silanes with silica's OH and of water with Al–CH₃, with zero-point terms added, r²SCAN+rVV10 was off by 0.27 eV on average (31% of their mean size), and too low in 2. On the same structures the error was 0.26 eV (30%) in HSE06-D3(BJ), 0.28 eV (33%) in rev-vdW-DF2, 0.48 eV (56%) in RPBE. Of 5 differences over 0.3 eV between those cases, r²SCAN+rVV10 had the right sign in 3, and was off by 0.45 eV (55%) on average. One reference was measured in supercritical CO₂, and one is our slope through two measured rates. No barrier of a metal precursor, or on a nitride, was checked. As a rough test of energies, one molecule's ligand exchanges in r²SCAN+rVV10 released this share of a whole cycle's measured heat, which includes the film's condensation: 72% for Al₂O₃. RPBE has no dispersion term, so can put a state that dispersion binds, as it does a large adsorbed molecule, far too high. The methods' agreement is therefore also counted without it. A value “on a cluster” is a hybrid's on the slab, corrected to the named method on a cluster that is cut from it, and so isn't independent of that hybrid's."}], "members": [{"member": "Co", "note": "Its own record lists a doubt. Its path was built on a form of the surface that lies above the prepared one, by 0.20 eV in r²SCAN+rVV10.", "r²SCAN+rVV10": 0.55, "HSE06-D3(BJ)": 0.52, "rev-vdW-DF2": 0.54, "RPBE": 0.4, "ωB97M-V": 0.55}, {"member": "Fe", "r²SCAN+rVV10": 0.21, "HSE06-D3(BJ)": 0.15, "rev-vdW-DF2": 0.19, "RPBE": -0.02, "ωB97M-V": 0.14}, {"member": "Mg", "note": "Its own record lists a doubt.", "r²SCAN+rVV10": -0.08, "CCSD(T) on a cluster": -0.11, "HSE06-D3(BJ)": -0.03, "rev-vdW-DF2": -0.21, "RPBE": -0.24, "ωB97M-V": -0.06}, {"member": "Mn", "note": "Its own record lists a doubt.", "r²SCAN+rVV10": 0.01, "HSE06-D3(BJ)": 0.08, "rev-vdW-DF2": -0.05, "RPBE": -0.2, "ωB97M-V": 0.09}, {"member": "Ni", "note": "Its own record lists a doubt.", "r²SCAN+rVV10": 0.71, "HSE06-D3(BJ)": 0.63, "rev-vdW-DF2": 0.95, "RPBE": 0.73, "ωB97M-V": 0.59}, {"member": "Ru", "r²SCAN+rVV10": 2.2, "HSE06-D3(BJ)": 2.18, "rev-vdW-DF2": 2.71, "RPBE": 2.13, "ωB97M-V": 2.29}], "agreement": {"margin": 0.03, "all methods but RPBE and CCSD(T) on a cluster": {"on_each_member's_sign": {"agree": 4, "disagree": 1, "too_close_to_tell": 1}, "on_each_pair's_order": {"agree": 15, "disagree": 0}}, "all methods": {"on_each_member's_sign": {"agree": 3, "disagree": 1, "too_close_to_tell": 2}, "on_each_pair's_order": {"agree": 15, "disagree": 0}}, "HSE06-D3(BJ) against r²SCAN+rVV10": {"on_each_member's_sign": {"agree": 4, "disagree": 0, "too_close_to_tell": 2}, "on_each_pair's_order": {"agree": 15, "disagree": 0}, "mean_difference": -0.0117, "mean_absolute_difference_as_percent_of_the_mean_size": 8.2, "mean_absolute_difference_in_changes_between_members_as_percent_of_their_mean_size": 7.9}, "rev-vdW-DF2 against r²SCAN+rVV10": {"on_each_member's_sign": {"agree": 5, "disagree": 0, "too_close_to_tell": 1}, "on_each_pair's_order": {"agree": 15, "disagree": 0}, "mean_difference": 0.0883, "mean_absolute_difference_as_percent_of_the_mean_size": 25.8, "mean_absolute_difference_in_changes_between_members_as_percent_of_their_mean_size": 29.7}, "ωB97M-V against r²SCAN+rVV10": {"on_each_member's_sign": {"agree": 5, "disagree": 0, "too_close_to_tell": 1}, "on_each_pair's_order": {"agree": 15, "disagree": 0}, "mean_difference": 0.0, "mean_absolute_difference_as_percent_of_the_mean_size": 10.1, "mean_absolute_difference_in_changes_between_members_as_percent_of_their_mean_size": 11.0}, "RPBE against r²SCAN+rVV10": {"on_each_member's_sign": {"agree": 4, "disagree": 0, "too_close_to_tell": 2}, "on_each_pair's_order": {"agree": 15, "disagree": 0}, "mean_difference": -0.133, "mean_absolute_difference_as_percent_of_the_mean_size": 22.3, "mean_absolute_difference_in_changes_between_members_as_percent_of_their_mean_size": 12.1}}}]}